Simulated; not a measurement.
{"formula": "InAl4Sb5", "space_group": "Imm2", "property": "point defect", "of": {"defect": "C on Sb's site", "site": ["Sb", "4d", 0, 0.3, 0.2548]}, "method": {"name": "HSE06 supercell at one k-point, with the atoms held where r²SCAN+rVV10 left them after a search in PBEsol, and corrected for its size", "program": "VASP 6.6.1, with our DFT code for the band gap and the permittivities, and pydefect 0.10.1 for the correction", "known_error": "Only two deep acceptors' levels were checked, which were 0.06 and 0.13 eV deeper than measured."}, "notes": ["Only the nearest neighbours are listed, so longer bonds may be left out.", "A shallow level's depth isn't the hybrid's own, since the model takes its mass and permittivity from the study in r²SCAN.", "The remaining notes are on the crystal's structure and ground state.", "The gap in r²SCAN+rVV10 is typically 20 to 30% too narrow, by our tests.", "With spin–orbit coupling a gap in r²SCAN+rVV10 is usually too narrow, so it needn't be nearer the real one than the gap without."], "caution": "Some of these results are doubtful; see the notes after them.", "structure": {"cell": {"a": 4.401, "b": 22.021, "c": 6.23}, "sites": [["In", "2a", 0, 0, 0], ["Al", "4d", 0, 0.2021, 0.0005], ["Al", "4d", 0, 0.3975, 0.9989], ["Sb", "2b", 0, 0.5, 0.2244], ["Sb", "4d", 0, 0.1053, 0.2564], ["Sb", "4d", 0, 0.3, 0.2548]], "relaxed_in": "r²SCAN+rVV10", "starting_structure": "a calculated one, made by putting other elements into a structure from the Materials Project or the Crystallography Open Database and relaxing it with the learned potential PET-OMat"}, "values": {"host_band_gap_eV": 1.6, "stable_charges": [0, -1], "transition_levels": [{"charges": "0/-1", "above_valence_band_eV": 0.03, "below_conduction_band_eV": 1.57, "kind": "shallow acceptor"}]}, "ground_state": {"method": "r²SCAN+rVV10", "program": "our DFT code", "energy_above_hull_meV_per_atom": 3, "magnetic_order": "none"}, "notes_on_the_results": {"notes": ["Charges from +1 to −1 were calculated, in a supercell of 50 atoms whose images lie 10.8 Å apart. There, at one mean-value k-point, away from Γ, VASP relaxed ten defect structures with PBEsol, and then, with r²SCAN+rVV10, the best at each charge that the defect held. A relaxation stops, often at its first step in the second functional, once it is predicted to gain under 4 meV more in the first or 8 meV in the second, and that gain is counted. One that runs out of steps may have up to 50 meV left. The size correction (after Kumagai and Oba) uses a static permittivity of 12.3. Of three sites it is on the one that is lowest at a charge of −1, by 0.22 and 0.40 eV in PBEsol. Its other charges were started only there, and on another site its levels may differ.", "VASP then ran HSE06 on two of the defect's structures and on the perfect cell, with the atoms held. Those are the states that were stable in r²SCAN or might become so, and the hybrid hasn't tested any other charge. The valence-band top is the perfect cell's highest level, moved by r²SCAN's step from its k-point to the true top, and the gap of 1.6 eV is HSE06's by our DFT code. These values leave out spin–orbit coupling, which narrows the ground state's gap by 0.18 eV.", "As the Fermi level rises through the gap, the defect's charge goes from 0 to −1. (0/−1) is shallow: no deeper state of its hole was found, and a hydrogen-like model with a calculated band mass of 0.37 free-electron masses binds it by roughly 0.033 eV. No positive state was found to be stable in the gap.", "Counting from the valence-band top, the study from r²SCAN+rVV10's energies, in the same gap, has (0/−1) shallow, about 0.033 eV from the valence-band top by a hydrogen-like model.", "At a charge of −1, it has 4 Al at 2.04 Å, where Sb had 4 Al at 2.68 Å.", "In HSE06 some of the charge is in a band at a charge of 0, so that state is left out.", "These further numbers aren't settled. A state at a charge of 0 isn't counted, since some of the charge is in a band. If it is counted, then by HSE06's own states, at 0 and −1, (0/−1) lies 0.03 eV inside the valence band. The energy of so spread a hole depends on the cell. At its one k-point, the perfect crystal's highest filled level lies 0.33 eV below the valence-band top, and the hole gains up to 0.09 eV by exchange with itself."]}, "run_times": {"this_property": ["Our DFT code, r²SCAN single point, 2 runs (10 atoms): 10 s (25 k-points) and 25 s (120 k-points) on 4 vCPUs (Intel Xeon).", "Our DFT code, r²SCAN single point with band energies, 5 runs (10 atoms): from 6 s (25 k-points, bands at 7 k-points) to 62 s (25 k-points, bands at 63 k-points) on 4 vCPUs, summing to 1.8 min.", "Our DFT code, HSE06 single point with band energies (10 atoms, 64 k-points, bands at 3 k-points): 3.0 min on 16 vCPUs (AMD EPYC).", "Our DFT code, r²SCAN DFPT Γ-point phonons, permittivity and Born charges with their ground state (10 atoms, 80 k-points, 280-point k-mesh for the density and further k-points of its own for the field's response): 2.2 min on 16 vCPUs (AMD EPYC).", "pydefect, finite-size charge corrections, 10 runs: 2 to 3 s each on 4 vCPUs, summing to 24 s.", "Its runs, timed or not, include those on the perfect crystal, and the semilocal search for the defect's structures."]}}